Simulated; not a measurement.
{"formula": "Hf3VIr12", "space_group": "P4/mmm", "property": "optical response and colour of a metal", "method": {"name": "r²SCAN", "program": "dft", "known_error": "In our tests on 21 metals, its reflectance near 633 nm missed the measured one by 4 percentage points in the median, but by 19 to 28 in copper, TiN and AuAl₂, and in an earlier test by 38 in VN."}, "notes": ["The spectrum is that of independent particles, without local fields or spin–orbit coupling. The free electrons' damping isn't calculated, but taken as 0.1 eV. The transitions between bands are smeared by 0.1 eV, and their lifetimes, which would smooth peaks and dips, are left out.", "A reflectance is a flat surface's at normal incidence, and the colour is that of its mirror reflection in daylight. They and ε are means over polarisations. The film is free-standing and has that mean ε, and the sunlight is AM1.5G. The sphere is far smaller than the wavelength, and a value for a range is a mean over photon energy. The dip is the lowest clear local minimum from 390 to 750 nm, and its place is only rough.", "The lowest plasmon is taken as the first energy at which ε₁ rises through zero with an ε₂ under 2, or under 5 if that zero is sharp."], "structure": {"cell": {"a": 3.908, "c": 15.658}, "sites": [["Hf", "1a", 0, 0, 0], ["Hf", "2g", 0, 0, 0.2525], ["V", "1b", 0, 0, 0.5], ["Ir", "1c", 0.5, 0.5, 0], ["Ir", "1d", 0.5, 0.5, 0.5], ["Ir", "2h", 0.5, 0.5, 0.2542], ["Ir", "4i", 0, 0.5, 0.1273], ["Ir", "4i", 0, 0.5, 0.3833]], "relaxed_in": "r²SCAN", "starting_structure": "a guess, made by putting other elements into another crystal's structure, and relaxing or resizing it with learned potentials"}, "values": {"unscreened_plasma_energy_of_free_electrons_eV": 5.19, "least_unscreened_plasma_energy_over_polarisations_eV": 4.66, "polarisation_of_plasmon_and_onset": "across c", "lowest_plasmon_eV": null, "interband_onset_eV": null, "reflectance_percent": {"450 nm": 59, "550 nm": 61, "633 nm": 60, "650 nm": 58}, "permittivity_at_633_nm": {"ε1": 8.9, "ε2": 35}, "dip_in_reflectance": {"wavelength_nm": 400, "reflectance_percent": 51}, "interband_ε2": {"0.5 eV": 51, "0.75 eV": 32, "1 eV": 35, "1.25 eV": 40, "1.5 eV": 31, "2 eV": 35, "3 eV": 18, "5 eV": 14}, "colour_CIELAB": {"L*": 82, "a*": -1, "b*": 3, "C*": 3}, "sunlight_absorbed_by_an_opaque_piece_percent": 38, "daylight_through_a_10_nm_film_percent": 12, "width_of_hyperbolic_range_eV": 0.0, "absorption_of_a_small_sphere_in_water_um2_per_um3": {"400 to 700 nm": 10, "700 to 1350 nm": 4.0}, "mean_interband_ε2_from_800_to_2500_nm": 36}, "ground_state": {"method": "r²SCAN", "program": "dft", "energy_above_hull_meV_per_atom": 1, "magnetic_order": "none"}, "notes_on_the_results": {"notes": ["The free electrons' plasma energy is 5.19 eV (5.4 across c and 4.7 along c). The plasmon is given for light polarised across c, where the crystal conducts best. That polarisation's ε₁ first rises through zero at 0.97 eV, but with an ε₂ of 38 that is too damped to count as a plasmon. That polarisation has no plasmon up to 24 eV.", "Up to 8 eV, the mean ε₂ of the transitions between bands has local peaks of 44 at 1.2 eV and 25 at 4.2 eV. For light polarised across c, the ε₂ of the transitions between bands is already over 1 at 0.3 eV, the lowest energy that is looked at, so no onset is given.", "At 633 nm, depending on the polarisation, it reflects 60% across c and 58% along c, a contrast of 3 points by the unrounded values.", "The absorption of a small sphere of it in water has no strong, clear peak between 0.5 and 5 eV, but rises to 35 μm² per μm³ by 5 eV. The sphere's plasmon needs ε₁ near −3.5 and a small ε₂.", "From 2.88 eV to 3.11 eV, ε₁ is negative for one polarisation and positive for another, and that is the widest of several such stretches. But to count as hyperbolic it has to be larger in size than ε₂ in both, and no such range is 0.05 eV wide. Within that stretch it comes nearest at 3.02 eV, where ε is 2.1 + 19i across c and −1.8 + 17i along c."]}, "run_times": {"this_property": ["r²SCAN single point with independent-particle optics (16 atoms, 256 k-points, 128-point k-mesh for the optics, 304 bands, k·p interpolation between the k-points): 7.1 min on 4 vCPUs (Intel Xeon)."]}}